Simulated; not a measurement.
{"formula": "Hf5CoZn4", "space_group": "P4/mmm", "property": "Bader charges", "method": {"name": "r²SCAN, with Bader's analysis of the density", "program": "our DFT code", "known_error": "In our tests on over 100 crystals, our DFT code's and VASP's mean charges of an element differed by 0.01 e in the median, and by about 0.3 e at most, in perchlorates, where our DFT code's match a calculation with all the electrons."}, "notes": ["Sites are numbered by element in the order of the structure's list, and are given only where an element's atoms differ by 0.05 e or more.", "A Bader charge is not an oxidation state: in a salt it's usually smaller, and in an alloy it also counts how the atoms share the space.", "Our own script averages the atoms' charges, and gives any maximum of the density on a bond between two like atoms of a non-metal or metalloid to those atoms.", "Electrons between the atoms, as in an electride, count as an atom's unless the density has a maximum there.", "The values leave out spin–orbit coupling.", "The remaining notes are on the crystal's structure and ground state.", "r²SCAN puts the magnetic metals Cr, Fe and Co too low in energy beside many of their compounds, so one that has been made can seem unstable, most of all where that element is among its competing phases.", "r²SCAN can give a metal moments that are too large, or that the real one lacks, and can choose the wrong order."], "caution": "The crystal's structure or ground state is in some doubt; see the notes after the results.", "structure": {"cell": {"a": 3.25, "c": 16.396}, "sites": [["Hf", "1a", 0, 0, 0], ["Hf", "2g", 0, 0, 0.2026], ["Hf", "2g", 0, 0, 0.4058], ["Co", "1d", 0.5, 0.5, 0.5], ["Zn", "2h", 0.5, 0.5, 0.1012], ["Zn", "2h", 0.5, 0.5, 0.3043]], "relaxed_in": "r²SCAN", "starting_structure": "a guess, made by putting other elements into a known structure and scaling its cell"}, "values": {"mean_charges_e": {"Hf": 1.13, "Co": -1.32, "Zn": -1.09}, "charges_of_unlike_sites_e": {"Hf1": 1.08, "Hf2": 1.08, "Hf3": 1.22}, "mean_basin_volumes_Å3": {"Hf": 16.1, "Co": 18.2, "Zn": 18.6}}, "ground_state": {"method": "r²SCAN", "program": "our DFT code", "energy_above_hull_meV_per_atom": 21, "magnetic_order": "ferromagnetic", "kind_of_order_is_decided_in_this_method": false}, "notes_on_the_results": {"notes": ["The remaining notes are on the crystal's structure and ground state.", "The magnetic order is undecided, since the lowest states are too close to rank with confidence."]}, "run_times": {"this_property": ["Our DFT code, r²SCAN single point with Bader charges (10 atoms, 512 k-points, spin-polarised): 34 s on 16 vCPUs (AMD EPYC)."]}}